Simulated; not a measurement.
{"material": "amorphous SiO₂/largely crystalline HfO₂ with an oxide layer of 50% Ce and 50% Ti", "family": "dipole layers between amorphous silica and largely crystalline hafnia", "design": {"dopant": "Ti", "codopant": "Ce", "share": 50}, "added_cations_1e14_per_cm2": {"Ce": 3.63, "Ti": 3.63}, "method": "Learned potentials made this structure. NEP89 quenched the two films, and PET-MAD relaxed them, and then, with every mass set to 25 u, melted the middle of the stack at 5000 K, held it at 3200 K for 4.5 ps, cooled it to 1400 K in 9 ps and then to 100 K, and relaxed it. r²SCAN at 500 eV (PAW, Γ point, dipole correction) then relaxed it for up to 12 steps, towards 0.12 eV/Å. Atoms tagged 0 stayed where the potentials put them, and those tagged 2 moved as one body. The undoped stacks' and crystalline oxides' values were calculated beforehand in the DFT code, with the same PAW files. A threshold shift is the vacuum step of a blank, which is the same stack with a layer of HfO₂, less this stack's.", "check_against_measurements": "This method missed its check: for six elements, differences between mean shifts were 0.32 V off, where 0.25 was allowed and predicting no change gives 0.44. That supports a large change's direction, and not its size. The other quantities are unchecked. No measured shift was compared for Ce. Measured with Ti alone, in other stacks: about +0.25 V for 1 nm of its oxide (Maeng et al., Applied Physics Letters 96, 082905, 2010).", "limits": "There is no silicon channel, gate metal or fixed charge, and the layer was put at the interface by hand. The potentials have no explicit long-range electrostatics. PET-MAD's energies favour large dipoles more than r²SCAN's do, so it probably exaggerates differences between layers. The slab's free faces can set its gap. The melt's height is fixed by an assumed volume for each oxide, which the added thickness mostly repeats.", "note": "This is one small glass. Its step scatters from glass to glass by 0.6 to 1.2 V, depending on the layer, so only the mean of many is a prediction. A state's shares are as the DFT code divides it among the atoms, and another division would give other shares.", "zero_of_the_shifts": "The blank only adds HfO₂ to HfO₂, which should shift nothing, yet its vacuum step lies 0.26 ± 0.05 V from that of the stack with no layer, for an unknown cause. So the zero of these shifts is unsure by about that much, and those from the blank were mostly more negative than the measured ones.", "threshold_shift_of_all_cells_V": {"mean": -0.348, "standard_error": 0.055, "cells": 124, "mean_from_the_stack_with_no_layer": -0.085}, "left_out_of_the_mean_because": "the gap was under 0.2 eV", "r2SCAN": {"vacuum_step_hafnia_less_silica_eV": -1.496, "slab_gap_eV": 0.082, "highest_filled_state_shares": {"O": 0.88, "Si": 0.07, "Hf": 0.0, "Ti": 0.0, "Ce": 0.05}, "lowest_empty_state_shares": {"O": 0.04, "Si": 0.0, "Hf": 0.0, "Ti": 0.01, "Ce": 0.96}, "threshold_shift_V": -0.029, "largest_force_left_eV_per_angstrom": 1.34, "dopants": {"Ce": {"effective_coordination_number": 5.35, "oxygen_bond_angstrom": 2.246, "share_of_its_oxygens_on_Si": 0.5, "share_of_its_oxygens_on_Hf": 0.5}, "Ti": {"effective_coordination_number": 4.4, "oxygen_bond_angstrom": 1.893, "share_of_its_oxygens_on_Si": 0.22, "share_of_its_oxygens_on_Hf": 0.67}}, "Si_O_Si_bridges": 38, "oxygens_on_one_Si": 20, "O_O_bonds": 0}, "structure_from_the_learned_potentials": {"cell_angstrom": [10.5, 10.5, 29.0], "elements": "O Si Si O O O Si O O O O Si O Si Si O Si Si O O O Si Si O O O O O O O O O Si O O O Si Si O O O Si O O O O Si O Si O Si O O O O Si O O Si Si O O Si Si O O Si O Si O O O Hf O O Hf O O Hf O O O Hf Hf Hf O O Hf O O Hf O O Hf O O O Hf O O O O O O Hf Hf O O O O O O O O O O O Hf Hf O O O O O O Hf Hf O O Hf O O Hf Hf Hf O O O O Hf O Hf Hf Hf Ti O O O O O O Ce O O Ce Ti O O Ce O Ce O O Ti O O O Ti", "tags": "110111100111101011111011101101111001010000000011000001100111110010010000122122112221122122111222111111122111211212221221112122122211222221111221111111111111111111111111", "positions_angstrom": [[0.655, 0.359, 12.557], [2.282, 8.42, 9.237], [0.545, 3.571, 8.718], [6.612, 3.642, 14.789], [10.413, 4.504, 9.844], [0.397, 3.21, 12.562], [4.213, 1.356, 11.746], [4.433, 6.752, 5.131], [5.133, 9.379, 5.627], [8.248, 9.313, 10.431], [4.849, 5.493, 9.352], [9.789, 5.773, 10.566], [10.456, 7.168, 16.484], [8.955, 9.348, 6.768], [6.014, 6.658, 12.888], [5.259, 4.156, 5.187], [7.335, 5.093, 15.143], [8.121, 9.014, 12.04], [7.786, 2.862, 12.098], [6.851, 7.949, 12.304], [8.723, 5.268, 11.667], [8.358, 6.497, 8.021], [0.397, 7.495, 12.651], [4.573, 1.144, 10.181], [1.393, 2.483, 9.487], [4.256, 7.725, 7.569], [8.98, 6.652, 9.484], [0.426, 6.655, 11.264], [6.817, 6.023, 7.945], [6.592, 6.294, 14.355], [9.475, 8.291, 12.665], [6.192, 5.165, 12.125], [4.217, 0.288, 8.831], [9.848, 2.943, 7.744], [9.446, 10.3, 7.982], [0.844, 6.474, 13.838], [4.066, 5.213, 5.565], [1.978, 10.06, 12.974], [5.896, 3.523, 7.598], [5.955, 1.586, 5.672], [10.474, 4.151, 5.454], [6.244, 3.152, 6.052], [1.408, 8.662, 7.805], [2.59, 8.597, 5.564], [10.284, 9.016, 5.842], [8.441, 7.936, 7.342], [7.435, 4.295, 11.439], [5.458, 1.532, 12.828], [6.064, 0.06, 6.286], [7.864, 3.404, 5.865], [1.165, 8.214, 6.272], [2.559, 4.74, 5.118], [1.379, 4.453, 7.621], [7.28, 1.098, 9.15], [9.144, 2.006, 14.18], [1.242, 4.994, 6.069], [0.971, 6.608, 6.1], [2.618, 6.83, 9.273], [5.835, 10.294, 16.727], [8.452, 0.182, 9.494], [3.635, 9.334, 9.372], [7.074, 4.192, 9.86], [9.262, 3.897, 6.529], [3.867, 6.323, 8.358], [1.777, 8.423, 12.755], [5.434, 0.229, 7.785], [4.122, 8.143, 5.97], [1.238, 9.199, 10.178], [6.134, 4.733, 8.659], [9.126, 5.378, 7.171], [7.634, 10.082, 6.128], [3.843, 5.244, 7.164], [3.668, 7.831, 17.68], [5.591, 7.698, 22.066], [5.59, 10.421, 21.872], [2.712, 0.83, 16.017], [9.091, 7.697, 22.064], [7.343, 5.211, 23.827], [0.387, 7.673, 18.493], [4.001, 9.093, 19.37], [9.093, 10.421, 21.873], [0.34, 2.771, 23.877], [9.091, 3.918, 23.454], [9.014, 4.808, 19.82], [9.085, 10.178, 19.682], [3.84, 5.212, 23.827], [9.089, 2.447, 22.064], [7.195, 1.584, 13.934], [3.84, 8.02, 23.879], [7.34, 2.77, 23.882], [7.345, 7.477, 18.341], [0.433, 1.07, 20.045], [5.356, 6.61, 18.289], [9.092, 9.168, 23.456], [0.341, 8.02, 23.879], [0.342, 10.462, 23.83], [2.471, 1.153, 18.117], [2.135, 5.099, 19.744], [0.434, 6.378, 20.205], [2.916, 0.857, 8.037], [7.274, 6.258, 20.114], [7.506, 5.776, 16.635], [8.668, 3.556, 18.145], [0.34, 5.212, 23.827], [2.092, 3.918, 23.454], [9.729, 1.658, 12.238], [8.947, 4.967, 14.82], [0.402, 9.11, 19.963], [7.341, 10.46, 23.829], [5.948, 0.793, 18.077], [6.568, 0.53, 15.495], [9.093, 5.171, 21.87], [0.278, 4.375, 16.632], [2.092, 10.42, 21.872], [5.592, 5.172, 21.871], [5.592, 2.447, 22.067], [7.178, 8.972, 19.824], [5.592, 3.918, 23.454], [7.34, 6.583, 22.354], [9.168, 6.226, 18.4], [3.271, 0.096, 12.159], [0.316, 3.882, 19.746], [2.092, 2.446, 22.064], [3.766, 2.262, 15.221], [3.841, 2.771, 23.88], [3.841, 1.331, 22.355], [5.492, 5.084, 19.754], [7.342, 8.019, 23.881], [2.09, 5.171, 21.871], [2.091, 9.167, 23.455], [7.299, 1.08, 20.247], [3.835, 6.23, 20.309], [0.34, 6.582, 22.353], [5.592, 9.168, 23.456], [0.34, 1.332, 22.354], [2.09, 7.698, 22.063], [3.841, 10.462, 23.83], [3.907, 1.097, 20.193], [3.826, 3.766, 20.26], [2.108, 10.254, 19.62], [1.9, 9.034, 17.914], [7.34, 1.332, 22.356], [3.84, 6.583, 22.353], [5.613, 10.199, 19.822], [7.327, 2.393, 18.786], [3.319, 7.352, 15.715], [2.756, 4.899, 14.4], [3.494, 2.794, 12.06], [2.224, 6.527, 18.262], [0.97, 1.925, 15.968], [9.074, 8.722, 18.257], [1.029, 0.5, 8.943], [2.238, 10.163, 14.548], [2.456, 3.66, 18.246], [0.444, 3.704, 14.528], [2.796, 6.735, 14.158], [8.005, 0.01, 12.746], [8.854, 1.112, 18.294], [0.312, 2.457, 18.048], [4.237, 9.998, 16.568], [4.392, 3.65, 13.756], [9.691, 0.972, 10.271], [5.513, 3.342, 18.407], [3.826, 2.604, 18.885], [6.362, 8.831, 17.181], [4.393, 6.778, 13.071], [7.281, 3.691, 20.147], [9.522, 5.715, 16.569]]}, "structure_after_r2SCAN": {"cell_angstrom": [10.5, 10.5, 29.0], "elements": "O Si Si O O O Si O O O O Si O Si Si O Si Si O O O Si Si O O O O O O O O O Si O O O Si Si O O O Si O O O O Si O Si O Si O O O O Si O O Si Si O O Si Si O O Si O Si O O O Hf O O Hf O O Hf O O O Hf Hf Hf O O Hf O O Hf O O Hf O O O Hf O O O O O O Hf Hf O O O O O O O O O O O Hf Hf O O O O O O Hf Hf O O Hf O O Hf Hf Hf O O O O Hf O Hf Hf Hf Ti O O O O O O Ce O O Ce Ti O O Ce O Ce O O Ti O O O Ti", "tags": "110111100111101011111011101101111001010000000011000001100111110010010000122122112221122122111222111111122111211212221221112122122211222221111221111111111111111111111111", "positions_angstrom": [[0.933, 0.651, 12.043], [2.269, 8.397, 9.216], [0.545, 3.571, 8.718], [6.787, 3.883, 14.742], [10.327, 4.463, 9.848], [0.734, 3.696, 12.44], [4.308, 1.378, 11.76], [4.433, 6.752, 5.131], [5.133, 9.379, 5.627], [8.444, 9.311, 10.36], [4.851, 5.49, 9.355], [9.81, 5.802, 10.553], [10.548, 7.782, 16.17], [8.955, 9.348, 6.768], [6.034, 6.685, 12.726], [5.259, 4.156, 5.187], [7.472, 5.342, 15.004], [8.19, 8.925, 11.919], [7.95, 2.909, 11.961], [6.926, 7.855, 12.008], [8.699, 5.358, 11.642], [8.358, 6.497, 8.021], [0.49, 7.547, 12.592], [4.519, 1.21, 10.162], [1.347, 2.515, 9.592], [4.256, 7.725, 7.569], [9.028, 6.683, 9.461], [0.494, 6.624, 11.254], [6.817, 6.023, 7.945], [6.631, 6.485, 14.213], [9.529, 8.255, 12.635], [6.175, 5.132, 12.089], [4.198, 0.349, 8.801], [9.848, 2.943, 7.744], [9.446, 10.3, 7.982], [1.015, 6.535, 13.778], [4.066, 5.213, 5.565], [2.019, 10.228, 12.819], [5.896, 3.523, 7.598], [5.955, 1.586, 5.672], [10.474, 4.151, 5.454], [6.244, 3.152, 6.052], [1.408, 8.662, 7.805], [2.59, 8.597, 5.564], [10.284, 9.016, 5.842], [8.441, 7.936, 7.342], [7.448, 4.346, 11.389], [5.64, 1.621, 12.705], [6.064, 0.06, 6.286], [7.864, 3.404, 5.865], [1.165, 8.214, 6.272], [2.559, 4.74, 5.118], [1.379, 4.453, 7.621], [7.226, 1.024, 9.218], [9.487, 2.044, 13.773], [1.242, 4.994, 6.069], [0.971, 6.608, 6.1], [2.625, 6.819, 9.273], [5.854, 10.805, 16.519], [8.487, 0.2, 9.444], [3.555, 9.41, 9.343], [7.105, 4.195, 9.824], [9.262, 3.897, 6.529], [3.867, 6.323, 8.358], [1.777, 8.581, 12.746], [5.434, 0.229, 7.785], [4.122, 8.143, 5.97], [1.204, 9.07, 10.204], [6.134, 4.733, 8.659], [9.126, 5.378, 7.171], [7.634, 10.082, 6.128], [3.843, 5.244, 7.164], [4.041, 8.385, 17.407], [5.767, 8.357, 21.848], [5.765, 11.08, 21.655], [2.455, 0.888, 16.091], [9.266, 8.356, 21.847], [7.518, 5.871, 23.61], [0.542, 8.35, 18.135], [4.091, 9.729, 19.124], [9.269, 11.08, 21.655], [0.516, 3.43, 23.66], [9.266, 4.578, 23.236], [9.267, 5.53, 19.603], [9.255, 10.85, 19.472], [4.015, 5.871, 23.61], [9.264, 3.106, 21.847], [7.512, 1.491, 13.575], [4.015, 8.679, 23.662], [7.516, 3.429, 23.665], [7.549, 8.147, 18.224], [0.55, 1.694, 19.883], [5.556, 7.144, 18.076], [9.268, 9.827, 23.238], [0.517, 8.679, 23.661], [0.517, 11.122, 23.612], [2.579, 1.856, 18.049], [2.332, 5.817, 19.514], [0.556, 7.029, 19.942], [2.894, 0.946, 8.032], [7.474, 6.928, 19.916], [7.687, 6.138, 16.435], [8.908, 4.23, 18.013], [0.515, 5.872, 23.61], [2.267, 4.577, 23.236], [10.151, 2.178, 11.908], [9.093, 5.286, 14.625], [0.599, 9.733, 19.66], [7.516, 11.12, 23.612], [5.935, 1.331, 17.819], [6.686, 0.886, 15.297], [9.268, 5.831, 21.652], [0.456, 4.985, 16.447], [2.267, 11.08, 21.655], [5.767, 5.831, 21.654], [5.767, 3.106, 21.849], [7.34, 9.636, 19.628], [5.767, 4.578, 23.237], [7.516, 7.242, 22.136], [9.341, 6.914, 18.127], [3.495, 0.044, 12.227], [0.547, 4.552, 19.592], [2.267, 3.105, 21.847], [3.798, 2.324, 15.403], [4.016, 3.43, 23.663], [4.016, 1.991, 22.138], [5.681, 5.679, 19.558], [7.517, 8.679, 23.664], [2.265, 5.831, 21.653], [2.267, 9.827, 23.237], [7.41, 1.743, 20.014], [4.036, 6.881, 20.094], [0.515, 7.241, 22.136], [5.767, 9.827, 23.238], [0.515, 1.991, 22.137], [2.266, 8.357, 21.845], [4.016, 11.121, 23.613], [4.097, 1.738, 20.0], [4.008, 4.403, 20.031], [2.274, 10.896, 19.442], [1.967, 9.913, 17.452], [7.515, 1.991, 22.138], [4.016, 7.242, 22.136], [5.723, 10.84, 19.606], [7.52, 3.102, 18.621], [3.526, 7.667, 15.557], [3.016, 5.063, 14.408], [3.533, 2.731, 12.252], [2.41, 7.348, 18.099], [0.988, 2.362, 15.944], [9.204, 9.421, 18.008], [1.088, 0.459, 9.095], [1.969, 10.57, 14.384], [2.677, 4.399, 18.004], [0.656, 4.12, 14.439], [2.986, 6.859, 14.07], [7.911, -0.189, 12.726], [9.006, 1.787, 18.12], [0.488, 3.115, 17.937], [4.29, 10.36, 16.302], [4.57, 3.515, 13.958], [9.671, 1.113, 10.147], [5.726, 3.961, 18.211], [3.976, 3.258, 18.632], [6.306, 9.329, 17.075], [4.436, 6.966, 12.872], [7.489, 4.379, 19.964], [9.65, 6.28, 16.278]]}, "run_times": ["melt and quench of 2 cells with the learned potential PET-MAD, 64 runs (168 atoms): 2,435 to 5,540 s each on 4 vCPUs (AMD EPYC, Intel Xeon).", "r²SCAN relaxation, 128 runs (168 atoms): 388 to 6,854 s each on 16 vCPUs (AMD EPYC, Intel Xeon).", "HSE06 single point, 3 runs (168 atoms): 588 to 840 s each on 16 vCPUs (AMD EPYC)."]}